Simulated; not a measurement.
{"formula": "MoO(PO4)", "space_group": "P4/n", "property": "vacancy", "of": {"defect": "P vacancy", "charge": 0}, "method": {"name": "r²SCAN+U+rVV10 (U = 2.7 eV on Mo) supercell, relaxed in a fixed cell", "program": "dft", "known_error": ""}, "notes": ["It is in a ferromagnetic supercell of 112 atoms that repeats every 12.1 Å.", "In the compound the chemical potential of P is at most its element's, and wherever it is lower, the vacancy costs less by as much.", "Only the neutral defect was calculated, though in a crystal with a gap a charged one may cost less.", "The remaining notes are on the crystal's structure and ground state.", "r²SCAN+U+rVV10 can choose the wrong magnetic order, or give one to a crystal that really has none.", "A U can give moments to a compound with one d electron that really has none, as it does the metal SrVO₃, and VO₂, whose ions really pair."], "caution": "Some of these results are doubtful; see the notes after them.", "values": {"formation_energy_with_its_atom_put_in_its_element_eV": 7.61, "the_same_with_no_atom_moved_eV": 13.48, "element_as": "black P (space group Cmce; measured enthalpies usually start from red P or else from white P, which lies higher)", "change_of_net_moment_muB": -5.0}, "structure": {"origin_choice": 2, "cell": {"a": 6.181, "c": 4.162}, "sites": [["Mo", "2c", 0.25, 0.25, 0.3081], ["P", "2a", 0.25, 0.75, 0], ["O", "2c", 0.25, 0.25, 0.7127], ["O", "8g", 0.0578, 0.6863, 0.788]], "relaxed_in": "r²SCAN+U+rVV10 (U = 2.7 eV on Mo)", "starting_structure": "a calculated one from the Materials Project"}, "ground_state": {"method": "r²SCAN+U+rVV10", "program": "dft", "energy_above_hull_meV_per_atom": 0, "magnetic_order": "ferromagnetic", "kind_of_order_is_decided_in_this_method": false}, "notes_on_the_results": {"notes": ["Those differ slightly, which adds to the error of any difference between the runs, and can by itself fail a check.", "Relaxing moves the nearest atoms: 4 O by 0.22 Å outwards.", "The crystal's gap in r²SCAN+U+rVV10 is 2.05 eV, and the vacancy leaves 1.0 empty states about 0.2 eV above the valence band.", "No start put an electron or a hole on a chosen atom, so a lower state in which one is trapped may have been missed. This cell has ended with little or no gap above its highest filled level, which makes that likelier.", "A learned potential (PET-OMat) gave DFT its first guess. It also pushed the atoms around this vacancy to look for other minima, and the lowest that it reached in that way led DFT to a higher form. Five further starting structures for DFT had a new bond or two between the vacancy's anions, or one anion moved into the empty site. Those gave no clearly lower form. Also relaxed: the same site from a pushed guess, 0.39 eV higher (its largest move is P's 2.08 Å and its shortest new contact is O–P at 1.53 Å); the same site from a starting structure with bonded anions, 2.12 eV higher (its largest move is O's 0.87 Å and its shortest new contact is O–O at 1.36 Å); the same site from a starting structure with an anion in the empty site, 3.25 eV higher (its largest move is O's 1.27 Å, its shortest new contact is O–O at 1.30 Å and its highest filled level lies about 0.3 eV above the valence band); the same site from a starting structure with bonded anions, 3.67 eV higher; the same site from a starting structure with bonded anions, 5.41 eV higher; the same site from a starting structure with bonded anions, 8.92 eV higher.", "The remaining notes are on the crystal's structure and ground state.", "The magnetic order is undecided, since the lowest states are too close to rank with confidence.", "The gap depends on the order: in r²SCAN+U+rVV10 and on the same k-points, another state, with opposed spins and no net moment, has a gap that is 0.25 eV wider.", "The gap in r²SCAN+U+rVV10 may be too narrow, but a U on Mo or W can also open a gap in a crystal that is really a metal."]}, "run_times": {"this_property": ["The learned potential PET-OMat, relaxations of a supercell with a vacancy (111 atoms, 1 defect position): 81 s on 16 vCPUs (AMD EPYC).", "r²SCAN+U+rVV10 relaxation in a fixed cell, 7 runs (2×2×2 k-mesh, spin-polarised): from 59 s (112 atoms, 5 steps) to 4.0 min (111 atoms, 15 steps) on 16 vCPUs (AMD EPYC), summing to 16 min.", "r²SCAN+U+rVV10 single point, 7 runs (111 atoms, spin-polarised): from 40 s to 60 s (both of those: 2×2×2 k-mesh) on 16 vCPUs (AMD EPYC), summing to 5.7 min.", "r²SCAN+U+rVV10 single point, 2 runs (14 atoms, spin-polarised): 11 s (64 k-points) and 14 s (128 k-points) on 4 vCPUs (AMD EPYC).", "r²SCAN+U+rVV10 relaxation in a fixed cell (111 atoms, 2×2×2 k-mesh, spin-polarised, 14 steps): 39 min on 16 vCPUs (AMD EPYC).", "r²SCAN+U+rVV10 single point, 2 runs (111 atoms, 2×2×2 k-mesh, spin-polarised): 4.3 min each on 16 vCPUs (AMD EPYC).", "Together these used 19 vCPU-hours.", "Its runs, timed or not, include those on the perfect crystal, but not any shared ones behind its element's energy."]}}